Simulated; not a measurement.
{"formula": "C17H17BrO3", "space_group": "P-1", "property": "relaxed structure and formation energy", "method": {"name": "r²SCAN+rVV10", "program": "dft", "known_error": "On molecular and organic crystals with hydrogen in our tests, none with a Hubbard U, it put 14 formation energies 0.1 eV per atom below their measured enthalpies, and made volumes 5% too small, on average. Its competing phases and elements may have used any of our builds. Put on one zero, their energies agreed within 0.13 meV per atom in nine of ten, but about one magnetic run in fifty ended in another state."}, "notes": ["DFT took every step of the relaxation. No distortion of lower symmetry was looked for, except any that an order of spins or orbitals brings, so the crystal may be unstable against one.", "The hull is built from a list of measured and predicted phases of these elements, in the same method. Most of those were relaxed by a learned potential and then loosely by DFT, which in a few left the potential's cell as it was.", "The formation energy leaves out zero-point energy, which matters with so much hydrogen.", "The cohesive energy is relative to free atoms, and not to free molecules.", "An organic compound can lie far above the hull and still keep, since its bonds change only over high barriers.", "The groups are judged by their atoms' distances, and leave out bonds to metals.", "A label such as C1 counts that element's sites, in the structure's order.", "The formation energy is relative to graphite, H₂ molecules, O₂ molecules and solid Br₂.", "Our list of phases has no other structure of this formula, so none was compared.", "In a crystal of molecules, the gap in r²SCAN+rVV10 was typically 35 to 45% narrower than by G₀W₀ in our tests."], "structure": {"cell": {"a": 6.549, "b": 7.128, "c": 15.894, "alpha": 81.59, "beta": 80.26, "gamma": 75.38}, "sites": [["C", "2i", -0.0025, 0.2725, 0.121], ["C", "2i", 0.0083, 0.3711, 0.4141], ["C", "2i", 0.0538, 0.6851, 0.7292], ["C", "2i", 0.0915, 0.2343, 0.3391], ["C", "2i", 0.1221, 0.1971, 0.9702], ["C", "2i", 0.1205, 0.0249, 0.375], ["C", "2i", 0.1599, 0.475, 0.7114], ["C", "2i", 0.1632, 0.2556, 0.0445], ["C", "2i", 0.1892, 0.4823, 0.6138], ["C", "2i", 0.2232, 0.4332, 0.396], ["C", "2i", 0.2765, 0.1739, 0.8987], ["C", "2i", 0.3117, 0.2864, 0.3288], ["C", "2i", 0.3306, 0.9639, 0.4111], ["C", "2i", 0.362, 0.2913, 0.0466], ["C", "2i", 0.4713, 0.2144, 0.9022], ["C", "2i", 0.4677, 0.0961, 0.3577], ["C", "2i", 0.484, 0.7272, 0.025], ["H", "2i", 0.0298, 0.8358, 0.0309], ["H", "2i", 0.0223, 0.7043, 0.5217], ["H", "2i", 0.0498, 0.3833, 0.7406], ["H", "2i", 0.1702, 0.7729, 0.7262], ["H", "2i", 0.2062, 0.339, 0.593], ["H", "2i", 0.2059, 0.5857, 0.3696], ["H", "2i", 0.2462, 0.1217, 0.8425], ["H", "2i", 0.3082, 0.4193, 0.7389], ["H", "2i", 0.3107, 0.4071, 0.4509], ["H", "2i", 0.3316, 0.5354, 0.5856], ["H", "2i", 0.293, 0.994, 0.4786], ["H", "2i", 0.3685, 0.3495, 0.2651], ["H", "2i", 0.3322, 0.6962, 0.0226], ["H", "2i", 0.3991, 0.3328, 0.104], ["H", "2i", 0.3993, 0.8077, 0.4106], ["H", "2i", 0.414, 0.8777, 0.6074], ["H", "2i", 0.4446, 0.9738, 0.6988], ["O", "2i", -0.0074, 0.9251, 0.3789], ["O", "2i", 0.0757, 0.308, 0.1882], ["O", "2i", 0.1828, 0.7459, 0.8767], ["Br", "2i", 0.3136, 0.8122, 0.195]], "relaxed_in": "r²SCAN+rVV10", "before_relaxation": {"source": "a measured one from the Crystallography Open Database", "space_group": "P-1", "cell": {"a": 6.632, "b": 7.386, "c": 16.3, "alpha": 80.47, "beta": 80.05, "gamma": 74.97}, "sites": [["C", "2i", 0.0055, 0.2636, 0.1274], ["C", "2i", 0.0124, 0.354, 0.4137], ["C", "2i", 0.044, 0.6933, 0.7269], ["C", "2i", 0.0965, 0.2254, 0.3412], ["C", "2i", 0.1199, 0.2011, 0.9793], ["C", "2i", 0.1309, 0.0187, 0.3724], ["C", "2i", 0.14, 0.4869, 0.7119], ["C", "2i", 0.1651, 0.2517, 0.0512], ["C", "2i", 0.175, 0.4945, 0.6168], ["C", "2i", 0.2275, 0.4085, 0.3999], ["C", "2i", 0.2658, 0.1842, 0.9077], ["C", "2i", 0.3145, 0.2755, 0.3318], ["C", "2i", 0.3403, 0.9561, 0.4061], ["C", "2i", 0.3619, 0.2871, 0.0505], ["C", "2i", 0.4577, 0.2229, 0.9087], ["C", "2i", 0.4708, 0.0893, 0.3558], ["C", "2i", 0.4926, 0.7256, 0.0212], ["H", "2i", 0.0143, 0.8224, 0.0207], ["H", "2i", 0.0211, 0.7168, 0.5299], ["H", "2i", 0.042, 0.4061, 0.7379], ["H", "2i", 0.157, 0.7633, 0.7217], ["H", "2i", 0.1784, 0.3705, 0.6002], ["H", "2i", 0.2185, 0.5433, 0.3783], ["H", "2i", 0.2347, 0.147, 0.8592], ["H", "2i", 0.2748, 0.4373, 0.7352], ["H", "2i", 0.3026, 0.371, 0.4498], ["H", "2i", 0.3095, 0.5293, 0.5927], ["H", "2i", 0.3214, 0.9676, 0.4668], ["H", "2i", 0.3566, 0.3417, 0.2753], ["H", "2i", 0.3594, 0.6991, 0.0222], ["H", "2i", 0.396, 0.3201, 0.0995], ["H", "2i", 0.409, 0.8234, 0.3976], ["H", "2i", 0.4292, 0.8904, 0.61], ["H", "2i", 0.4481, 0.9641, 0.6952], ["O", "2i", 0.0089, 0.9219, 0.3734], ["O", "2i", 0.0859, 0.2936, 0.1927], ["O", "2i", 0.1705, 0.7543, 0.869], ["Br", "2i", 0.3371, 0.7961, 0.1886]]}}, "values": {"formation_energy_eV_per_atom": -0.17, "energy_above_hull_meV_per_atom": 198, "cohesive_energy_eV_per_atom": 4.93, "band_gap_eV": 3.42, "gap_is_direct": false, "least_direct_gap_eV": 3.5, "density_g_per_cm3": 1.65, "volume_Å3_per_atom": 9.25, "magnetic_order": "none", "covalent_groups_of_non_metals_per_formula_unit": {"C17H17BrO3": 1}, "dimensions_of_bonding": 0, "is_polar": false, "nearest_neighbours_Å": {"C–H": 1.08, "C–O": 1.21, "C–C": 1.38, "C–Br": 1.9}, "neighbours": {"C1": "2 O at 1.21 and 1.34 Å (124° apart) and 1 C at 1.48 Å", "C2 and C12": "1 H at 1.09 Å and 3 C at 1.53 to 1.59 Å", "C3": "1 H at 1.09 Å, 1 O at 1.44 Å and 2 C at 1.52 and 1.53 Å", "C4": "4 C at 1.50 to 1.59 Å", "C5, C11, C14 and C17": "1 H at 1.08 Å and 2 C at 1.38 to 1.40 Å (C–C–C 118 to 121°)", "C6": "1 O at 1.22 Å and 2 C at 1.50 and 1.52 Å", "C7, C9, C10, C13 and C16": "2 H at 1.09 to 1.10 Å (107 to 109° apart) and 2 C at 1.52 to 1.55 Å (C–C–C 91 to 106°)", "C8": "3 C (1 at 1.39, 1 at 1.40 and 1 at 1.48 Å)", "C15": "2 C at 1.38 and 1.39 Å (122° apart) and 1 Br at 1.90 Å", "H1, H2, H3, H4, H5, H6, H7, H8, H9, H10, H11, H12, H13, H14, H15, H16 and H17": "1 C at 1.08 to 1.10 Å", "O1 and O3": "1 C at 1.21 to 1.22 Å", "O2": "2 C at 1.34 and 1.44 Å (120° apart)", "Br": "1 C at 1.90 Å"}, "lowest_mixture_of_other_formulas": [{"formula": "C", "share_of_atoms": 0.382}, {"formula": "CH4", "space_group": "I-43m", "share_of_atoms": 0.329, "formation_energy_eV_per_atom": -0.258, "structure_is_from": "the Materials Project"}, {"formula": "(H3O)Br·2H2O", "space_group": "Cc", "share_of_atoms": 0.289, "formation_energy_eV_per_atom": -0.978, "structure_is_from": "the Materials Project"}], "energy_above_that_mixture_meV_per_atom": 198}, "measured": ["Measured at 193 K: a = 6.632 Å, b = 7.386 Å, c = 16.300 Å, α = 80.47°, β = 80.05° and γ = 74.97° (Journal of the American Chemical Society, 2006; COD 4110634). The relaxed volume is 6.6% smaller. In the measured cell, the relaxed fractional coordinates put every atom but H within 0.20 Å of its measured place, and every H within 0.35 Å. A measured place of H is often rough, above all where it was found with X-rays, which hardly see H and put it too near the atom that it is bonded to."], "notes_on_the_results": {"notes": ["Its volume ends 7% smaller than in the measured structure from which it began. The calculation leaves out thermal and zero-point expansion.", "The strongest bonds, judged by their lengths, form separate C₁₇H₁₇O₃Br groups, and the shortest contact between those is H–H at 1.97 Å. Between atoms other than H it is C–O at 3.29 Å.", "No moments survive from a start with parallel spins.", "The band gap is indirect, from the zone-boundary point k = (0.5, 0, 0.5) to the zone-boundary point k = (0.5, 0.5, 0). The least direct gap lies at a point near k = (0.54, 0.28, 0). Here k is in the reciprocal axes of the conventional cell."]}, "run_times": {"relaxation_and_ground_state": ["The learned potential PET-MAD, first guess at the structure, which DFT may not use (76 atoms): 70 s on 4 vCPUs (AMD EPYC).", "r²SCAN+rVV10 single point, 2 runs (76 atoms, 18 k-points, spin-polarised): 19 to 20 s each on 16 vCPUs (AMD EPYC).", "r²SCAN+rVV10 relaxation, 6 runs (76 atoms): from 21 s (16 k-points, 2 steps) to 57 s (18 k-points, 16 steps) on 16 vCPUs, summing to 3.8 min.", "r²SCAN+rVV10 single point with band energies, 2 runs (76 atoms, 16 k-points): 24 s (bands at 45 k-points) and 34 s (bands at 71 k-points) on 16 vCPUs (AMD EPYC).", "Together these used 92 vCPU-minutes."]}}